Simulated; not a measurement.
{"formula": "MnCo2Ga4", "space_group": "P4/mmm", "property": "dilute substitutional solute", "of": {"solute": "Cu"}, "method": {"name": "r²SCAN supercell, relaxed in a fixed cell and corrected for its strain", "program": "dft", "known_error": "In pure non-magnetic metals, plain r²SCAN missed 22 measured heats of solution by 0.13 eV on average and up to 0.5, 32 changes of volume by 0.6 Å³ and up to 3.8, with transition metals' the worst, and 18 bindings with a vacancy by 0.07 eV and up to 0.2, and all three heats at saturation were 0.3 to 0.7 eV too high; no compound was checked; no magnet was checked in this functional."}, "notes": ["One atom of Cu took the place of one of Co or Mn or Ga in an antiferromagnetic supercell of 56 atoms that repeats every 10.0 Å, and the atoms were relaxed in the fixed cell. Each of four unlike sites was calculated.", "An element's sites are numbered in the order in which the structure lists them.", "The remaining notes are on the crystal's structure and ground state.", "r²SCAN puts the magnetic metals Cr, Fe and Co too low in energy beside many of their compounds, so one that has been made can seem unstable, most of all where that element is among its competing phases.", "r²SCAN can give a metal moments that are too large, or that the real one lacks, and can choose the wrong order."], "caution": "The crystal's structure or ground state is in some doubt; see the notes after the results.", "structure": {"cell": {"a": 4.041, "c": 5.855}, "sites": [["Mn", "1a", 0, 0, 0], ["Co", "1b", 0, 0, 0.5], ["Co", "1c", 0.5, 0.5, 0], ["Ga", "4i", 0, 0.5, 0.2703]], "relaxed_in": "r²SCAN", "starting_structure": "a calculated one from the Alexandria database"}, "values": {"replaces": "Co", "site": ["Co", "1c", 0.5, 0.5, 0], "heat_of_solution_from_its_element_eV": -0.38, "chemical_potential_of_the_replaced_atom_for_that_heat_from_its_element_eV": -0.31, "heat_of_solution_at_saturation_eV": -0.18, "change_of_volume_Å3_per_solute_atom": 3.8}, "ground_state": {"method": "r²SCAN", "program": "dft", "energy_above_hull_meV_per_atom": 31, "magnetic_order": "antiferromagnetic", "kind_of_order_is_decided_in_this_method": false}, "notes_on_the_results": {"notes": ["Its heat of solution on Co2 is −0.38 eV, counted from fcc Cu (space group Fm-3m), so dissolving it gives off heat. By these energies the host lies above a mixture of other phases, and so can't grow in equilibrium. The conditions that those would set stand in for its growth, with a chemical potential, counted from the element at 0 K, of −0.31 eV for Co. The heat would be 0.10 eV on Co1, 0.52 eV on Mn and 0.70 eV on Ga. At saturation the heat on Co2 is −0.18 eV, with chemical potentials, counted from the elements at 0 K, of −0.20 eV for Cu and −0.31 eV for Co, in equilibrium with solid CoGa₂ (structure by analogy), solid MnGa from the Materials Project, solid Mn₂CoGa from our own calculations and solid CoCuGa₃ from our own calculations. That heat depends on how stable solid CoGa₂, solid Mn₂CoGa and solid CoCuGa₃ really are, for which only a predicted structure was used. With little or no cost even then, it may dissolve far beyond the dilute limit, or form a compound that isn't listed. The host lies 31 meV per atom above its competing phases of other formulas, and is taken as level with them for the chemical potentials, which is a convention: setting them by the host and some of those phases could move a heat by many times that much.", "With the Cu on Co2, relaxing moves the nearest atoms: 8 Ga by 0.05 Å outwards; 4 Mn by 0.01 Å outwards on average. The Cu stays on the site, and as nearest neighbours has 8 Ga at 2.62 Å and 4 Mn at 2.87 Å. By the cell's stress and the host's bulk modulus, each atom of Cu would swell the crystal by 3.8 Å³, or 28% of a mean atom's volume. The Cu itself has next to no moment. The cell has a net moment of 1.06 μB.", "On Co1 the Cu would change the volume by +3.3 Å³, and has 8 Ga at 2.46 Å and 2 Mn at 2.94 Å. On Mn it would change the volume by −3.2 Å³, and has 8 Ga at 2.54 Å and 6 Co at 2.84 to 2.95 Å. On Ga it would change the volume by −1.4 Å³, and has 4 Co at 2.47 to 2.61 Å, 2 Mn at 2.57 Å and 5 Ga at 2.58 to 2.81 Å.", "No site between the atoms was calculated. Each cell was relaxed again after the Cu had been pushed 0.3 Å off its place, so that no symmetry could hold it. That gained no more than 0.02 eV. A lower form may still have been missed. Zero-point motion and the entropy of vibrations are left out.", "The remaining notes are on the crystal's structure and ground state.", "The magnetic order is undecided, since the lowest states are too close to rank with confidence.", "In its magnetic order, a distortion strains the crystal by up to 1.6%, which is averaged out in the structure that is given."]}, "run_times": {"this_property": ["Choice of a supercell: 1 s on 16 vCPUs (AMD EPYC).", "r²SCAN single point, 15 runs (spin-polarised): from 36 s (14 atoms, 768 k-points) to 18 min (56 atoms, 192 k-points) on 16 vCPUs, summing to 45 min.", "r²SCAN relaxation in a fixed cell, 12 runs (56 atoms, 3×3×3 k-mesh, spin-polarised): from 62 s (4 steps) to 6.7 min (5 steps) on 16 vCPUs (Intel Xeon), summing to 39 min.", "Together these used 22 vCPU-hours.", "Its runs, timed or not, include those on the perfect crystal, but not any shared ones behind its elements' energies and its competing phases."]}}